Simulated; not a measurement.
{"formula": "Sc5Rh2Ga5", "space_group": "Immm", "property": "relaxed structure and formation energy", "method": {"name": "r²SCAN", "program": "dft", "known_error": "On alloys and other crystals with few anions or none in our tests, it missed measured formation enthalpies by 0.05 eV per atom and volumes by 1.5% on average. Its competing phases and elements may have used any of our builds. Put on one zero, their energies agreed within 0.13 meV per atom in nine of ten, but about one magnetic run in fifty ended in another state."}, "notes": ["A learned potential took the relaxation's first steps, and DFT finished it. No distortion of lower symmetry was looked for, except any that an order of spins or orbitals brings, so the crystal may be unstable against one.", "The hull is built from a list of measured and predicted phases of these elements, in the same method. Most of those were relaxed by a learned potential and then loosely by DFT, which in a few left the potential's cell as it was.", "In our tests the cohesive energies of 22 transition metals missed by 0.4 eV per atom on average, and a compound carries its elements' errors in proportion.", "The states at the Fermi level are averaged over about 0.1 eV.", "A label such as Sc1 counts that element's sites, in the structure's order.", "The formation energy is relative to hcp Sc (ferromagnetic in r²SCAN, unlike the real metal; the moments lower that metal by about 40 meV per Sc atom), fcc Rh and α-Ga.", "Our list of phases has no other structure of this formula, so none was compared."], "values": {"formation_energy_eV_per_atom": -0.799, "energy_above_hull_meV_per_atom": 35, "cohesive_energy_eV_per_atom": 4.57, "band_gap_eV": 0.0, "states_at_fermi_level_per_eV_per_atom": 0.72, "unenhanced_sommerfeld_coefficient_mJ_per_K2_per_mol_of_atoms": 1.69, "density_g_per_cm3": 6.0, "volume_Å3_per_atom": 17.98, "magnetic_order": "none", "dimensions_of_bonding": 3, "is_polar": false, "nearest_neighbours_Å": {"Rh–Ga": 2.5, "Ga–Ga": 2.53, "Sc–Rh": 2.77}, "neighbours": {"Sc1": "4 Rh at 2.79 Å, 6 Ga (4 at 2.87 and 2 at 2.93 Å) and 4 Sc at 3.20 Å", "Sc2": "1 Rh at 2.77 Å, 7 Ga at 2.89 to 3.21 Å and 5 Sc at 3.20 to 3.35 Å", "Rh": "4 Ga (2 at 2.50 and 2 at 2.53 Å) and 4 Sc (2 at 2.77 and 2 at 2.79 Å)", "Ga1": "4 Ga (2 at 2.53 and 2 at 2.68 Å) and 8 Sc at 3.21 Å [cuboctahedron]", "Ga2": "1 Ga at 2.53 Å, 2 Rh at 2.53 Å and 6 Sc (2 at 2.87 and 4 at 2.89 Å)", "Ga3": "2 Rh at 2.50 Å, 1 Ga at 2.68 Å and 7 Sc (4 at 2.92, 1 at 2.93 and 2 at 3.02 Å)"}, "shortest_distances_of_other_pairs_Å": {"Rh–Rh": 3.46}, "lowest_mixture_of_other_formulas": [{"formula": "Sc3RhGa5", "space_group": "P-62m", "share_of_atoms": 0.5, "formation_energy_eV_per_atom": -0.812, "structure_is_by_analogy": true}, {"formula": "ScGa", "space_group": "Cmcm", "share_of_atoms": 0.278, "formation_energy_eV_per_atom": -0.683, "structure_is_from": "the Materials Project"}, {"formula": "ScRh", "space_group": "Pm-3m", "share_of_atoms": 0.222, "formation_energy_eV_per_atom": -1.075, "structure_is_from": "the Materials Project"}], "energy_above_that_mixture_meV_per_atom": 35}, "structure": {"cell": {"a": 4.384, "b": 8.76, "c": 11.235}, "sites": [["Sc", "2a", 0, 0, 0], ["Sc", "8l", 0, 0.3123, 0.1483], ["Rh", "4j", 0.5, 0, 0.1538], ["Ga", "2c", 0.5, 0.5, 0], ["Ga", "4h", 0, 0.2888, 0.5], ["Ga", "4i", 0, 0, 0.2612]], "relaxed_in": "r²SCAN", "before_relaxation": {"source": "a calculated one from the Alexandria database", "space_group": "Immm", "cell": {"a": 4.408, "b": 8.81, "c": 11.316}, "sites": [["Sc", "2a", 0, 0, 0], ["Sc", "8l", 0, 0.3118, 0.1483], ["Rh", "4j", 0.5, 0, 0.154], ["Ga", "2c", 0.5, 0.5, 0], ["Ga", "4h", 0, 0.2884, 0.5], ["Ga", "4i", 0, 0, 0.2617]]}}, "notes_on_the_results": {"notes": ["The relaxed crystal is itself among the listed phases, one from Alexandria.", "No lower state came from starting with parallel or opposed spins."]}, "run_times": {"relaxation_and_ground_state": ["The learned potential PET-MAD, first guess at the structure, which DFT may not use (12 atoms): 12 s on 4 vCPUs (Intel Xeon).", "r²SCAN single point, 10 runs: from 8 s (12 atoms, 192 k-points, light settings) to 71 s (12 atoms, 144 k-points, spin-polarised, light settings) on 4 vCPUs, summing to 4.8 min.", "r²SCAN single point, 2 runs (spin-polarised, light settings): 8 s (12 atoms, 144 k-points) and 21 s (24 atoms, 96 k-points) on 16 vCPUs.", "r²SCAN relaxation (12 atoms, 288 k-points, 5 steps): 54 s on 4 vCPUs (AMD EPYC).", "r²SCAN single point with band energies (12 atoms, 288 k-points, bands at 193 k-points): 43 s on 4 vCPUs (Intel Xeon 6975P-C).", "Together these used 34 vCPU-minutes."]}}